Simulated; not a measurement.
{"formula": "Y3Ag4In2", "space_group": "C2/m", "property": "Bader charges", "method": {"name": "r²SCAN, with Bader's analysis of the density", "program": "our DFT code", "known_error": "In our tests on over 100 crystals, our DFT code's and VASP's mean charges of an element differed by 0.01 e in the median, and by about 0.3 e at most, in perchlorates, where our DFT code's match a calculation with all the electrons."}, "notes": ["A Bader charge is not an oxidation state: in a salt it's usually smaller, and in an alloy it also counts how the atoms share the space.", "Our own script averages the atoms' charges, and gives any maximum of the density on a bond between two like atoms of a non-metal or metalloid to those atoms.", "Electrons between the atoms, as in an electride, count as an atom's unless the density has a maximum there."], "values": {"mean_charges_e": {"Y": 1.67, "Ag": -0.95, "In": -0.6}, "mean_basin_volumes_Å3": {"Y": 17.1, "Ag": 25.7, "In": 26.8}}, "structure": {"cell": {"a": 10.986, "b": 4.73, "c": 8.976, "beta": 117.11}, "sites": [["Y", "2a", 0, 0, 0], ["Y", "4i", 0.345, 0, 0.3192], ["Ag", "4i", 0.0745, 0, 0.4094], ["Ag", "4i", 0.2806, 0, 0.9457], ["In", "4i", 0.3698, 0, 0.7038]], "relaxed_in": "r²SCAN", "starting_structure": "a calculated one from the Alexandria database"}, "ground_state": {"method": "r²SCAN", "program": "our DFT code", "energy_above_hull_meV_per_atom": 41, "magnetic_order": "none"}, "run_times": {"this_property": ["Our DFT code, r²SCAN single point with Bader charges (9 atoms, 432 k-points): 13 s on 16 vCPUs (AMD EPYC)."]}}